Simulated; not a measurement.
{"formula": "CsInCl3", "space_group": "I4/m", "property": "the gap and the moments in HISS, a hybrid with two range separations", "method": {"name": "a middle-range hybrid, starting from the crystal as relaxed in r²SCAN+rVV10", "program": "dft", "run_in": "HISS", "in_general": "HISS has exact exchange only at middle range (Lucero et al., 2012). Spin–orbit coupling and zero-point motion are left out. Allowing for those, in our tests it usually beat HSE06 in main-group semiconductors above 1.5 eV (tetrahedral ones mostly within 0.3), copper and silver halides, and wide-gap ionic crystals, though there it stays too narrow. Narrower gaps were too wide, and transition-metal oxides' by up to 3 eV. The DFT code gives the levels and the moments, and our own scripts find the band edges among them.", "caveats": ["The authors of HISS fitted its three parameters partly to the band gaps of a small set of solids, and this crystal may have been among them."]}, "notes": ["The DFT code calculated the crystal as relaxed in r²SCAN+rVV10, with no atom moved, in HISS, which has exact exchange only at middle range, on PBE: at most 36%, where two electrons are 0.8 Å apart, and none where they meet or are far apart."], "structure": {"cell": {"a": 16.86, "c": 10.983}, "sites": [["Cs", "4d", 0, 0.5, 0.25], ["Cs", "16i", 0.1095, 0.2113, 0.2206], ["In", "2a", 0, 0, 0], ["In", "2b", 0, 0, 0.5], ["In", "8h", 0.0915, 0.6927, 0], ["In", "8h", 0.2451, 0.4165, 0], ["Cl", "4e", 0, 0, 0.2704], ["Cl", "8h", 0.048, 0.8358, 0], ["Cl", "8h", 0.0513, 0.3523, 0], ["Cl", "8h", 0.1368, 0.5521, 0], ["Cl", "8h", 0.2349, 0.7394, 0], ["Cl", "8h", 0.3631, 0.5619, 0], ["Cl", "16i", 0.0929, 0.698, 0.2328]], "relaxed_in": "r²SCAN+rVV10", "starting_structure": "a calculated one from the Open Quantum Materials Database"}, "values": {"band_gap_by_HISS_in_eV": 2.84, "excess_of_the_least_direct_gap_over_the_band_gap_by_HISS_in_eV": 0.12}, "notes_on_the_results": {"notes": ["Band gap (HISS): 2.84 eV, indirect, from the zone-boundary point k = (0.5, 0.5, 0) to the zone-boundary point k = (0.5, 0, 0.5). The least direct gap is 2.95 eV, at the zone-boundary point k = (0.5, 0, 0.5). r²SCAN+rVV10's own gap is 2.09 eV, and its least direct gap is 2.20 eV. Here k is in the reciprocal axes of the conventional cell."]}, "run_times": {"this_calculation": ["HISS single point with band energies (50 atoms, 3 k-points, bands at 4 k-points): 9.0 min on 32 vCPUs (Intel Xeon)."]}}